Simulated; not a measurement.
{"material": "amorphous Hf₀.₇B₀.₃O₁.₈₅ on 4H-SiC", "family": "amorphous insulators on GaN and silicon carbide", "design": {"channel": "4H-SiC", "host": "Hf", "guest": "B", "share": 0.3, "nitrogen": 0}, "what": "one periodic stack of amorphous Hf₀.₇B₀.₃O₁.₈₅ and 4H-SiC(0001), with two interfaces", "formula": "Hf24B10C120H24O75Si120", "method": "Quenched from the melt with the learned potential PET-MAD, and partly relaxed in r²SCAN with the channel's inner planes held. The barriers use this stack's line-up, HSE06 edges for the channel, and dielectric-dependent PBE0 edges for the vibrating glass. The channel is two mirrored halves, whose backs are capped with hydrogen and face each other across a gap.", "check_against_measurements": {"summary": "Barriers for holes were compared with 18 photoemission values from three groups, mostly of simple oxides on GaN. A change of insulator within one group's values was 0.63 eV off, against 1.03 eV for predicting no change, but among the metal oxides alone it was hardly better than predicting no change. Barriers for electrons failed the same check (1.6 eV off, no better than no change), and oxynitrides, the interface's own dipole and the other properties are unchecked.", "properties": {"barrier for holes": {"bar": "missed, with an error in a change of 0.63 eV, where 0.5 was allowed and predicting no change gives 1.03", "least_change_taken_as_resolved": "0.65 eV"}}, "failed": {"barrier for electrons": "an error in a change of 1.63 eV, against a bar of 0.50 and 1.60 for predicting no change"}}, "known_limit": "Against 12 measured cases on GaN and SiC, ten of this method's conduction edges were within about 0.8 eV, as often high as low. MgO's was about 3 eV too low, and that of an oxide of Al and Ti 1.5 eV too high. So a change in the barrier for electrons between insulators was no better than predicting none.", "caveats": ["By our own rule, a cell is partly crystallised if its cations' strongest Bragg peak is over half a perfect crystal's. Glassy ones have 0.15 to 0.4 of it, and some lie between.", "The hybrid's gaps of these glasses can miss those of real films by about 2 eV either way. Silica's is 9.9 eV against a measured 8.9 (Afanas'ev and Stesmans, 2000), and MgO's barriers on GaN are 2.3 eV for holes and 0.1 for electrons, against a measured 1.2 and 2.8 (Supardan and colleagues, 2019)."], "against_photoemission": "This very pair wasn't compared. In the check's HfO₂ on 4H-SiC, the insulator's conduction edge over the channel's valence edge is 0.23 eV above one group's measured value, and the barrier for holes is 0.57 eV above one group's measured value. This design may miss by another amount.", "quench_ps": 13.8, "partly_crystallised": false, "strongest_bragg_peak_of_the_cations": 0.222, "barriers_ev": {"electrons": 1.118, "holes": 2.556}, "r2scan_gap_at_one_k_point_ev": 2.681, "largest_force_left_ev_angstrom": 0.206, "structure_from_learned_potential": {"lattice_angstrom": [[9.228, 5.328, 0.0], [-9.228, 5.328, 0.0], [0.0, 0.0, 46.285]], "sites_fractional": [["Si", 0.0002, 0.5006, 0.5913], ["Si", 0.164, 0.8361, 0.591], ["Si", 0.9992, 0.0032, 0.5936], ["Si", 0.1684, 0.3368, 0.5919], ["Si", 0.3336, 0.6731, 0.5927], ["Si", 0.3301, 0.1635, 0.5917], ["Si", 0.503, 0.5026, 0.5919], ["Si", 0.6642, 0.837, 0.5933], ["Si", 0.4954, 0.0001, 0.5901], ["Si", 0.6618, 0.3296, 0.5932], ["Si", 0.8332, 0.6689, 0.5914], ["Si", 0.8363, 0.1695, 0.5924], ["C", 0.1666, 0.6686, 0.578], ["C", 0.3308, 0.0001, 0.5769], ["C", 0.1659, 0.1681, 0.5788], ["C", 0.3355, 0.505, 0.5799], ["C", 0.4989, 0.8346, 0.5782], ["C", 0.4984, 0.3333, 0.5788], ["C", 0.6669, 0.6708, 0.5789], ["C", 0.8322, 0.0007, 0.5793], ["C", 0.6672, 0.1672, 0.579], ["C", 0.8299, 0.4982, 0.5795], ["C", 0.9977, 0.8367, 0.5785], ["C", 0.0012, 0.335, 0.578], ["Si", 0.1671, 0.667, 0.5376], ["Si", 0.3327, 0.9999, 0.537], ["Si", 0.1662, 0.1666, 0.538], ["Si", 0.3336, 0.5011, 0.5381], ["Si", 0.4997, 0.8332, 0.5376], ["Si", 0.4998, 0.3333, 0.5379], ["Si", 0.6669, 0.6679, 0.5379], ["Si", 0.8331, 0.9998, 0.5382], ["Si", 0.6671, 0.1671, 0.5379], ["Si", 0.8323, 0.4993, 0.538], ["Si", 0.9995, 0.8344, 0.5378], ["Si", 0.0002, 0.3333, 0.5376], ["C", 0.1667, 0.5, 0.5242], ["C", 0.3333, 0.8333, 0.5242], ["C", 0.1667, 1.0, 0.5242], ["C", 0.3333, 0.3333, 0.5242], ["C", 0.5, 0.6667, 0.5242], ["C", 0.5, 0.1667, 0.5242], ["C", 0.6667, 0.5, 0.5242], ["C", 0.8333, 0.8333, 0.5242], ["C", 0.6667, 1.0, 0.5242], ["C", 0.8333, 0.3333, 0.5242], ["C", 0.0, 0.6667, 0.5242], ["C", 0.0, 0.1667, 0.5242], ["Si", 0.1667, 0.5, 0.4833], ["Si", 0.3333, 0.8333, 0.4833], ["Si", 0.1667, 1.0, 0.4833], ["Si", 0.3333, 0.3333, 0.4833], ["Si", 0.5, 0.6667, 0.4833], ["Si", 0.5, 0.1667, 0.4833], ["Si", 0.6667, 0.5, 0.4833], ["Si", 0.8333, 0.8333, 0.4833], ["Si", 0.6667, 1.0, 0.4833], ["Si", 0.8333, 0.3333, 0.4833], ["Si", 0.0, 0.6667, 0.4833], ["Si", 0.0, 0.1667, 0.4833], ["C", 0.1667, 0.6667, 0.4696], ["C", 0.3333, 0.0, 0.4696], ["C", 0.1667, 0.1667, 0.4696], ["C", 0.3333, 0.5, 0.4696], ["C", 0.5, 0.8333, 0.4696], ["C", 0.5, 0.3333, 0.4696], ["C", 0.6667, 0.6667, 0.4696], ["C", 0.8333, 0.0, 0.4696], ["C", 0.6667, 0.1667, 0.4696], ["C", 0.8333, 0.5, 0.4696], ["C", 0.0, 0.8333, 0.4696], ["C", 0.0, 0.3333, 0.4696], ["Si", 0.1667, 0.6667, 0.4289], ["Si", 0.3333, 0.0, 0.4289], ["Si", 0.1667, 0.1667, 0.4289], ["Si", 0.3333, 0.5, 0.4289], ["Si", 0.5, 0.8333, 0.4289], ["Si", 0.5, 0.3333, 0.4289], ["Si", 0.6667, 0.6667, 0.4289], ["Si", 0.8333, 0.0, 0.4289], ["Si", 0.6667, 0.1667, 0.4289], ["Si", 0.8333, 0.5, 0.4289], ["Si", 0.0, 0.8333, 0.4289], ["Si", 0.0, 0.3333, 0.4289], ["C", 1.0, 0.5, 0.4154], ["C", 0.1667, 0.8333, 0.4154], ["C", 0.0, 0.0, 0.4154], ["C", 0.1667, 0.3333, 0.4154], ["C", 0.3333, 0.6667, 0.4154], ["C", 0.3333, 0.1667, 0.4154], ["C", 0.5, 0.5, 0.4154], ["C", 0.6667, 0.8333, 0.4154], ["C", 0.5, 1.0, 0.4154], ["C", 0.6667, 0.3333, 0.4154], ["C", 0.8333, 0.6667, 0.4154], ["C", 0.8333, 0.1667, 0.4154], ["Si", 1.0, 0.5, 0.3745], ["Si", 0.1667, 0.8333, 0.3745], ["Si", 0.0, 0.0, 0.3745], ["Si", 0.1667, 0.3333, 0.3745], ["Si", 0.3333, 0.6667, 0.3745], ["Si", 0.3333, 0.1667, 0.3745], ["Si", 0.5, 0.5, 0.3745], ["Si", 0.6667, 0.8333, 0.3745], ["Si", 0.5, 1.0, 0.3745], ["Si", 0.6667, 0.3333, 0.3745], ["Si", 0.8333, 0.6667, 0.3745], ["Si", 0.8333, 0.1667, 0.3745], ["C", 0.1667, 0.6667, 0.3609], ["C", 0.3333, 0.0, 0.3609], ["C", 0.1667, 0.1667, 0.3609], ["C", 0.3333, 0.5, 0.3609], ["C", 0.5, 0.8333, 0.3609], ["C", 0.5, 0.3333, 0.3609], ["C", 0.6667, 0.6667, 0.3609], ["C", 0.8333, 0.0, 0.3609], ["C", 0.6667, 0.1667, 0.3609], ["C", 0.8333, 0.5, 0.3609], ["C", 0.0, 0.8333, 0.3609], ["C", 0.0, 0.3333, 0.3609], ["H", 0.1667, 0.6667, 0.3377], ["H", 0.3333, 0.0, 0.3377], ["H", 0.1667, 0.1667, 0.3377], ["H", 0.3333, 0.5, 0.3377], ["H", 0.5, 0.8333, 0.3377], ["H", 0.5, 0.3333, 0.3377], ["H", 0.6667, 0.6667, 0.3377], ["H", 0.8333, 0.0, 0.3377], ["H", 0.6667, 0.1667, 0.3377], ["H", 0.8333, 0.5, 0.3377], ["H", 0.0, 0.8333, 0.3377], ["H", 0.0, 0.3333, 0.3377], ["Si", 0.9969, 0.5013, 0.0013], ["Si", 0.17, 0.8375, 0.998], ["Si", 0.0004, 0.9954, 0.9981], ["Si", 0.1673, 0.3351, 0.9989], ["Si", 0.3313, 0.6643, 0.0001], ["Si", 0.3358, 0.1668, 0.9982], ["Si", 0.5, 0.5001, 0.0002], ["Si", 0.6683, 0.8368, 0.002], ["Si", 0.5023, 0.0028, 0.9991], ["Si", 0.6678, 0.3342, 0.0004], ["Si", 0.8332, 0.6685, 0.0014], ["Si", 0.836, 0.1695, 0.0005], ["C", 0.1675, 0.6689, 0.0129], ["C", 0.336, 0.0016, 0.013], ["C", 0.1662, 0.1659, 0.0116], ["C", 0.3341, 0.5001, 0.0136], ["C", 0.4985, 0.8333, 0.0132], ["C", 0.4998, 0.3341, 0.0132], ["C", 0.6654, 0.668, 0.0142], ["C", 0.8365, 0.0014, 0.0134], ["C", 0.6678, 0.1676, 0.0137], ["C", 0.8319, 0.5013, 0.0145], ["C", 0.0023, 0.8332, 0.0135], ["C", 0.0013, 0.3352, 0.0138], ["Si", 0.1671, 0.6676, 0.054], ["Si", 0.3338, 0.0004, 0.0538], ["Si", 0.1664, 0.1662, 0.0533], ["Si", 0.3333, 0.4998, 0.0543], ["Si", 0.4992, 0.8333, 0.0543], ["Si", 0.4995, 0.3331, 0.0541], ["Si", 0.6662, 0.6667, 0.0548], ["Si", 0.8346, 0.0004, 0.0543], ["Si", 0.6665, 0.1668, 0.0543], ["Si", 0.8331, 0.5001, 0.0548], ["Si", 0.001, 0.8337, 0.0541], ["Si", 0.0003, 0.3335, 0.0544], ["C", 0.1667, 0.5, 0.0679], ["C", 0.3333, 0.8333, 0.0679], ["C", 0.1667, 1.0, 0.0679], ["C", 0.3333, 0.3333, 0.0679], ["C", 0.5, 0.6667, 0.0679], ["C", 0.5, 0.1667, 0.0679], ["C", 0.6667, 0.5, 0.0679], ["C", 0.8333, 0.8333, 0.0679], ["C", 0.6667, 1.0, 0.0679], ["C", 0.8333, 0.3333, 0.0679], ["C", 0.0, 0.6667, 0.0679], ["C", 0.0, 0.1667, 0.0679], ["Si", 0.1667, 0.5, 0.1088], ["Si", 0.3333, 0.8333, 0.1088], ["Si", 0.1667, 1.0, 0.1088], ["Si", 0.3333, 0.3333, 0.1088], ["Si", 0.5, 0.6667, 0.1088], ["Si", 0.5, 0.1667, 0.1088], ["Si", 0.6667, 0.5, 0.1088], ["Si", 0.8333, 0.8333, 0.1088], ["Si", 0.6667, 1.0, 0.1088], ["Si", 0.8333, 0.3333, 0.1088], ["Si", 0.0, 0.6667, 0.1088], ["Si", 0.0, 0.1667, 0.1088], ["C", 0.1667, 0.6667, 0.1224], ["C", 0.3333, 0.0, 0.1224], ["C", 0.1667, 0.1667, 0.1224], ["C", 0.3333, 0.5, 0.1224], ["C", 0.5, 0.8333, 0.1224], ["C", 0.5, 0.3333, 0.1224], ["C", 0.6667, 0.6667, 0.1224], ["C", 0.8333, 0.0, 0.1224], ["C", 0.6667, 0.1667, 0.1224], ["C", 0.8333, 0.5, 0.1224], ["C", 0.0, 0.8333, 0.1224], ["C", 0.0, 0.3333, 0.1224], ["Si", 0.1667, 0.6667, 0.1632], ["Si", 0.3333, 0.0, 0.1632], ["Si", 0.1667, 0.1667, 0.1632], ["Si", 0.3333, 0.5, 0.1632], ["Si", 0.5, 0.8333, 0.1632], ["Si", 0.5, 0.3333, 0.1632], ["Si", 0.6667, 0.6667, 0.1632], ["Si", 0.8333, 0.0, 0.1632], ["Si", 0.6667, 0.1667, 0.1632], ["Si", 0.8333, 0.5, 0.1632], ["Si", 0.0, 0.8333, 0.1632], ["Si", 0.0, 0.3333, 0.1632], ["C", 1.0, 0.5, 0.1767], ["C", 0.1667, 0.8333, 0.1767], ["C", 0.0, 0.0, 0.1767], ["C", 0.1667, 0.3333, 0.1767], ["C", 0.3333, 0.6667, 0.1767], ["C", 0.3333, 0.1667, 0.1767], ["C", 0.5, 0.5, 0.1767], ["C", 0.6667, 0.8333, 0.1767], ["C", 0.5, 1.0, 0.1767], ["C", 0.6667, 0.3333, 0.1767], ["C", 0.8333, 0.6667, 0.1767], ["C", 0.8333, 0.1667, 0.1767], ["Si", 1.0, 0.5, 0.2176], ["Si", 0.1667, 0.8333, 0.2176], ["Si", 0.0, 0.0, 0.2176], ["Si", 0.1667, 0.3333, 0.2176], ["Si", 0.3333, 0.6667, 0.2176], ["Si", 0.3333, 0.1667, 0.2176], ["Si", 0.5, 0.5, 0.2176], ["Si", 0.6667, 0.8333, 0.2176], ["Si", 0.5, 1.0, 0.2176], ["Si", 0.6667, 0.3333, 0.2176], ["Si", 0.8333, 0.6667, 0.2176], ["Si", 0.8333, 0.1667, 0.2176], ["C", 0.1667, 0.6667, 0.2312], ["C", 0.3333, 0.0, 0.2312], ["C", 0.1667, 0.1667, 0.2312], ["C", 0.3333, 0.5, 0.2312], ["C", 0.5, 0.8333, 0.2312], ["C", 0.5, 0.3333, 0.2312], ["C", 0.6667, 0.6667, 0.2312], ["C", 0.8333, 0.0, 0.2312], ["C", 0.6667, 0.1667, 0.2312], ["C", 0.8333, 0.5, 0.2312], ["C", 0.0, 0.8333, 0.2312], ["C", 0.0, 0.3333, 0.2312], ["H", 0.1667, 0.6667, 0.2543], ["H", 0.3333, 0.0, 0.2543], ["H", 0.1667, 0.1667, 0.2543], ["H", 0.3333, 0.5, 0.2543], ["H", 0.5, 0.8333, 0.2543], ["H", 0.5, 0.3333, 0.2543], ["H", 0.6667, 0.6667, 0.2543], ["H", 0.8333, 0.0, 0.2543], ["H", 0.6667, 0.1667, 0.2543], ["H", 0.8333, 0.5, 0.2543], ["H", 0.0, 0.8333, 0.2543], ["H", 0.0, 0.3333, 0.2543], ["O", 0.0132, 0.685, 0.7184], ["Hf", 0.9408, 0.8843, 0.7833], ["O", 0.6608, 0.6644, 0.9206], ["O", 0.6714, 0.3432, 0.9655], ["O", 0.6965, 0.125, 0.8988], ["O", 0.4256, 0.5302, 0.6812], ["Hf", 0.0294, 0.3488, 0.7828], ["O", 0.3688, 0.9969, 0.9019], ["O", 0.8181, 0.668, 0.9664], ["O", 0.4529, 0.1882, 0.7979], ["B", 0.1728, 0.3213, 0.8393], ["O", 0.0122, 0.5083, 0.6263], ["O", 0.5188, 0.5104, 0.627], ["Hf", 0.0333, 0.6371, 0.7652], ["O", 0.5959, 0.3498, 0.904], ["O", 0.172, 0.3567, 0.9642], ["O", 0.1816, 0.7477, 0.8526], ["O", 0.1619, 0.324, 0.8121], ["O", 0.6453, 0.8429, 0.6286], ["Hf", 0.2036, 0.1626, 0.7361], ["Hf", 0.4821, 0.1549, 0.6529], ["O", 0.3748, 0.0168, 0.8338], ["Hf", 0.5151, 0.6934, 0.9409], ["Hf", 0.0159, 0.189, 0.6512], ["B", 0.4531, 0.1949, 0.7219], ["O", 0.4396, 0.3402, 0.6656], ["O", 0.0142, 0.4528, 0.7452], ["Hf", 0.016, 0.6488, 0.8901], ["O", 0.5485, 0.8442, 0.9122], ["O", 0.1779, 0.8526, 0.9631], ["O", 0.9459, 0.2489, 0.6886], ["O", 0.8934, 0.4602, 0.8706], ["O", 0.8369, 0.6712, 0.6266], ["Hf", 0.6827, 0.0384, 0.9379], ["O", 0.6326, 0.0761, 0.6697], ["O", 0.8836, 0.6899, 0.771], ["O", 0.8367, 0.2037, 0.7935], ["O", 0.1239, 0.8218, 0.8065], ["B", 0.5504, 0.4742, 0.6527], ["O", 0.8019, 0.9309, 0.7666], ["O", 0.8415, 0.9827, 0.9166], ["O", 0.1677, 0.337, 0.6276], ["O", 0.3416, 0.1618, 0.9633], ["Hf", 0.3273, 0.9785, 0.7854], ["B", 0.0946, 0.7724, 0.8341], ["O", 0.1079, 0.274, 0.7475], ["Hf", 0.1502, 0.6752, 0.6496], ["O", 0.3322, 0.1453, 0.6265], ["Hf", 0.3805, 0.8989, 0.8677], ["Hf", 0.1238, 0.4218, 0.7129], ["O", 0.0532, 0.5295, 0.798], ["O", 0.5364, 0.207, 0.6983], ["O", 0.2117, 0.2961, 0.6893], ["O", 0.991, 0.9682, 0.963], ["Hf", 0.6941, 0.0344, 0.7722], ["O", 0.5096, 0.5122, 0.9641], ["Hf", 0.8825, 0.8131, 0.9322], ["B", 0.4797, 0.1601, 0.8252], ["O", 0.3297, 0.6508, 0.9635], ["Hf", 0.03, 0.1752, 0.8969], ["O", 0.0543, 0.8498, 0.9089], ["B", 0.8157, 0.6192, 0.6534], ["B", 0.8794, 0.8067, 0.8474], ["O", 0.3349, 0.696, 0.6293], ["Hf", 0.2419, 0.0139, 0.9317], ["Hf", 0.1233, 0.4865, 0.9403], ["O", 0.001, 0.0222, 0.6291], ["O", 0.1876, 0.319, 0.866], ["O", 0.7887, 0.7874, 0.869], ["O", 0.9686, 0.7432, 0.8494], ["O", 0.7095, 0.1288, 0.7357], ["O", 0.3292, 0.5649, 0.724], ["O", 0.4133, 0.2942, 0.7284], ["O", 0.1409, 0.5708, 0.6855], ["O", 0.8587, 0.594, 0.9185], ["Hf", 0.7497, 0.2278, 0.6997], ["O", 0.4905, 0.9443, 0.7842], ["O", 0.0091, 0.3278, 0.9141], ["Hf", 0.7046, 0.296, 0.8786], ["O", 0.1473, 0.0324, 0.7706], ["O", 0.1743, 0.1345, 0.9122], ["O", 0.8324, 0.1648, 0.9653], ["O", 0.6829, 0.5403, 0.6659], ["O", 0.1756, 0.6373, 0.9087], ["Hf", 0.5172, 0.8691, 0.6563], ["O", 0.8334, 0.4436, 0.702], ["O", 0.9919, 0.504, 0.9662], ["O", 0.2217, 0.8084, 0.7541], ["O", 0.8595, 0.1803, 0.6275], ["O", 0.8932, 0.8857, 0.8236], ["O", 0.1362, 0.0046, 0.7073], ["O", 0.1556, 0.8324, 0.6257], ["O", 0.8945, 0.0949, 0.8632], ["O", 0.4815, 0.9977, 0.6255], ["O", 0.5928, 0.2415, 0.8426], ["B", 0.3527, 0.382, 0.6805], ["O", 0.5475, 0.8912, 0.8537], ["Hf", 0.7182, 0.9288, 0.8771], ["Hf", 0.6646, 0.4792, 0.9373], ["Hf", 0.2167, 0.8767, 0.7127], ["O", 0.6667, 0.8456, 0.9653], ["O", 0.4955, 0.7666, 0.6934], ["O", 0.9375, 0.6488, 0.6701], ["O", 0.5194, 0.0045, 0.9638], ["B", 0.4187, 0.6256, 0.7012], ["B", 0.9242, 0.5852, 0.6982], ["O", 0.6381, 0.3062, 0.6289], ["O", 0.3785, 0.0625, 0.7368], ["O", 0.3168, 0.8821, 0.6755]]}, "structure_after_r2scan": {"lattice_angstrom": [[9.228, 5.328, 0.0], [-9.228, 5.328, 0.0], [0.0, 0.0, 46.285]], "sites_fractional": [["Si", 0.9996, 0.4978, 0.5908], ["Si", 0.1636, 0.8325, 0.5916], ["Si", 0.9989, 0.0001, 0.593], ["Si", 0.1678, 0.334, 0.5918], ["Si", 0.3329, 0.6695, 0.5922], ["Si", 0.3314, 0.1619, 0.5918], ["Si", 0.5025, 0.5005, 0.5928], ["Si", 0.664, 0.8343, 0.5929], ["Si", 0.4948, 0.9977, 0.5901], ["Si", 0.6643, 0.3298, 0.5924], ["Si", 0.8328, 0.666, 0.5919], ["Si", 0.836, 0.1671, 0.592], ["C", 0.1663, 0.6662, 0.5779], ["C", 0.33, 0.9976, 0.5772], ["C", 0.1665, 0.166, 0.5789], ["C", 0.3354, 0.5022, 0.5799], ["C", 0.4985, 0.8327, 0.5782], ["C", 0.499, 0.3324, 0.579], ["C", 0.6667, 0.668, 0.5793], ["C", 0.832, 0.9986, 0.579], ["C", 0.6667, 0.1651, 0.579], ["C", 0.8308, 0.4976, 0.579], ["C", 0.9976, 0.8335, 0.5788], ["C", 0.0008, 0.3326, 0.5778], ["Si", 0.1671, 0.6668, 0.5375], ["Si", 0.3323, 0.9993, 0.5372], ["Si", 0.1665, 0.1662, 0.538], ["Si", 0.3337, 0.5005, 0.5382], ["Si", 0.4995, 0.8329, 0.5375], ["Si", 0.4998, 0.3333, 0.538], ["Si", 0.6668, 0.6672, 0.5381], ["Si", 0.833, 0.9994, 0.5381], ["Si", 0.667, 0.1665, 0.5378], ["Si", 0.8324, 0.4993, 0.5379], ["Si", 0.9995, 0.8337, 0.5379], ["Si", 0.0002, 0.3329, 0.5375], ["C", 0.1667, 0.5, 0.5242], ["C", 0.3333, 0.8333, 0.5242], ["C", 0.1667, 1.0, 0.5242], ["C", 0.3333, 0.3333, 0.5242], ["C", 0.5, 0.6667, 0.5242], ["C", 0.5, 0.1667, 0.5242], ["C", 0.6667, 0.5, 0.5242], ["C", 0.8333, 0.8333, 0.5242], ["C", 0.6667, 1.0, 0.5242], ["C", 0.8333, 0.3333, 0.5242], ["C", 0.0, 0.6667, 0.5242], ["C", 0.0, 0.1667, 0.5242], ["Si", 0.1667, 0.5, 0.4833], ["Si", 0.3333, 0.8333, 0.4833], ["Si", 0.1667, 1.0, 0.4833], ["Si", 0.3333, 0.3333, 0.4833], ["Si", 0.5, 0.6667, 0.4833], ["Si", 0.5, 0.1667, 0.4833], ["Si", 0.6667, 0.5, 0.4833], ["Si", 0.8333, 0.8333, 0.4833], ["Si", 0.6667, 1.0, 0.4833], ["Si", 0.8333, 0.3333, 0.4833], ["Si", 0.0, 0.6667, 0.4833], ["Si", 0.0, 0.1667, 0.4833], ["C", 0.1667, 0.6667, 0.4696], ["C", 0.3333, 0.0, 0.4696], ["C", 0.1667, 0.1667, 0.4696], ["C", 0.3333, 0.5, 0.4696], ["C", 0.5, 0.8333, 0.4696], ["C", 0.5, 0.3333, 0.4696], ["C", 0.6667, 0.6667, 0.4696], ["C", 0.8333, 0.0, 0.4696], ["C", 0.6667, 0.1667, 0.4696], ["C", 0.8333, 0.5, 0.4696], ["C", 0.0, 0.8333, 0.4696], ["C", 0.0, 0.3333, 0.4696], ["Si", 0.1667, 0.6667, 0.4289], ["Si", 0.3333, 0.0, 0.4289], ["Si", 0.1667, 0.1667, 0.4289], ["Si", 0.3333, 0.5, 0.4289], ["Si", 0.5, 0.8333, 0.4289], ["Si", 0.5, 0.3333, 0.4289], ["Si", 0.6667, 0.6667, 0.4289], ["Si", 0.8333, 0.0, 0.4289], ["Si", 0.6667, 0.1667, 0.4289], ["Si", 0.8333, 0.5, 0.4289], ["Si", 0.0, 0.8333, 0.4289], ["Si", 0.0, 0.3333, 0.4289], ["C", 1.0, 0.5, 0.4154], ["C", 0.1667, 0.8333, 0.4154], ["C", 0.0, 0.0, 0.4154], ["C", 0.1667, 0.3333, 0.4154], ["C", 0.3333, 0.6667, 0.4154], ["C", 0.3333, 0.1667, 0.4154], ["C", 0.5, 0.5, 0.4154], ["C", 0.6667, 0.8333, 0.4154], ["C", 0.5, 1.0, 0.4154], ["C", 0.6667, 0.3333, 0.4154], ["C", 0.8333, 0.6667, 0.4154], ["C", 0.8333, 0.1667, 0.4154], ["Si", 1.0, 0.5, 0.3745], ["Si", 0.1667, 0.8333, 0.3745], ["Si", 0.0, 0.0, 0.3745], ["Si", 0.1667, 0.3333, 0.3745], ["Si", 0.3333, 0.6667, 0.3745], ["Si", 0.3333, 0.1667, 0.3745], ["Si", 0.5, 0.5, 0.3745], ["Si", 0.6667, 0.8333, 0.3745], ["Si", 0.5, 1.0, 0.3745], ["Si", 0.6667, 0.3333, 0.3745], ["Si", 0.8333, 0.6667, 0.3745], ["Si", 0.8333, 0.1667, 0.3745], ["C", 0.1667, 0.6667, 0.3609], ["C", 0.3333, 0.0, 0.3609], ["C", 0.1667, 0.1667, 0.3609], ["C", 0.3333, 0.5, 0.3609], ["C", 0.5, 0.8333, 0.3609], ["C", 0.5, 0.3333, 0.3609], ["C", 0.6667, 0.6667, 0.3609], ["C", 0.8333, 0.0, 0.3609], ["C", 0.6667, 0.1667, 0.3609], ["C", 0.8333, 0.5, 0.3609], ["C", 0.0, 0.8333, 0.3609], ["C", 0.0, 0.3333, 0.3609], ["H", 0.1667, 0.6667, 0.3377], ["H", 0.3333, 0.0, 0.3377], ["H", 0.1667, 0.1667, 0.3377], ["H", 0.3333, 0.5, 0.3377], ["H", 0.5, 0.8333, 0.3377], ["H", 0.5, 0.3333, 0.3377], ["H", 0.6667, 0.6667, 0.3377], ["H", 0.8333, 0.0, 0.3377], ["H", 0.6667, 0.1667, 0.3377], ["H", 0.8333, 0.5, 0.3377], ["H", 0.0, 0.8333, 0.3377], ["H", 0.0, 0.3333, 0.3377], ["Si", 0.9975, 0.5005, 0.001], ["Si", 0.1696, 0.8364, 0.9983], ["Si", 0.9995, 0.9941, 0.9983], ["Si", 0.167, 0.3347, 0.9992], ["Si", 0.3317, 0.664, 0.0006], ["Si", 0.3349, 0.1655, 0.9982], ["Si", 0.4996, 0.4989, 0.0006], ["Si", 0.6674, 0.8359, 0.0023], ["Si", 0.5016, 0.0022, 0.9995], ["Si", 0.6679, 0.3336, 0.0007], ["Si", 0.8332, 0.6677, 0.0016], ["Si", 0.8353, 0.1684, 0.0005], ["C", 0.1673, 0.6679, 0.0129], ["C", 0.3353, 0.0008, 0.0131], ["C", 0.1659, 0.1653, 0.0114], ["C", 0.334, 0.4993, 0.0138], ["C", 0.4984, 0.833, 0.0134], ["C", 0.4995, 0.3328, 0.0132], ["C", 0.6654, 0.6675, 0.0142], ["C", 0.836, 0.0007, 0.0133], ["C", 0.6678, 0.1671, 0.0138], ["C", 0.8328, 0.5009, 0.0143], ["C", 0.0019, 0.8325, 0.0136], ["C", 0.0006, 0.3343, 0.0137], ["Si", 0.1669, 0.6673, 0.0541], ["Si", 0.3337, 0.0002, 0.0539], ["Si", 0.1663, 0.166, 0.0533], ["Si", 0.3334, 0.4996, 0.0544], ["Si", 0.4991, 0.8331, 0.0545], ["Si", 0.4993, 0.3328, 0.0541], ["Si", 0.6661, 0.6667, 0.0548], ["Si", 0.8344, 0.0002, 0.0543], ["Si", 0.6666, 0.1667, 0.0544], ["Si", 0.8334, 0.5001, 0.0547], ["Si", 0.0009, 0.8334, 0.0542], ["Si", 1.0, 0.3332, 0.0543], ["C", 0.1667, 0.5, 0.0679], ["C", 0.3333, 0.8333, 0.0679], ["C", 0.1667, 1.0, 0.0679], ["C", 0.3333, 0.3333, 0.0679], ["C", 0.5, 0.6667, 0.0679], ["C", 0.5, 0.1667, 0.0679], ["C", 0.6667, 0.5, 0.0679], ["C", 0.8333, 0.8333, 0.0679], ["C", 0.6667, 1.0, 0.0679], ["C", 0.8333, 0.3333, 0.0679], ["C", 0.0, 0.6667, 0.0679], ["C", 0.0, 0.1667, 0.0679], ["Si", 0.1667, 0.5, 0.1088], ["Si", 0.3333, 0.8333, 0.1088], ["Si", 0.1667, 1.0, 0.1088], ["Si", 0.3333, 0.3333, 0.1088], ["Si", 0.5, 0.6667, 0.1088], ["Si", 0.5, 0.1667, 0.1088], ["Si", 0.6667, 0.5, 0.1088], ["Si", 0.8333, 0.8333, 0.1088], ["Si", 0.6667, 1.0, 0.1088], ["Si", 0.8333, 0.3333, 0.1088], ["Si", 0.0, 0.6667, 0.1088], ["Si", 0.0, 0.1667, 0.1088], ["C", 0.1667, 0.6667, 0.1224], ["C", 0.3333, 0.0, 0.1224], ["C", 0.1667, 0.1667, 0.1224], ["C", 0.3333, 0.5, 0.1224], ["C", 0.5, 0.8333, 0.1224], ["C", 0.5, 0.3333, 0.1224], ["C", 0.6667, 0.6667, 0.1224], ["C", 0.8333, 0.0, 0.1224], ["C", 0.6667, 0.1667, 0.1224], ["C", 0.8333, 0.5, 0.1224], ["C", 0.0, 0.8333, 0.1224], ["C", 0.0, 0.3333, 0.1224], ["Si", 0.1667, 0.6667, 0.1632], ["Si", 0.3333, 0.0, 0.1632], ["Si", 0.1667, 0.1667, 0.1632], ["Si", 0.3333, 0.5, 0.1632], ["Si", 0.5, 0.8333, 0.1632], ["Si", 0.5, 0.3333, 0.1632], ["Si", 0.6667, 0.6667, 0.1632], ["Si", 0.8333, 0.0, 0.1632], ["Si", 0.6667, 0.1667, 0.1632], ["Si", 0.8333, 0.5, 0.1632], ["Si", 0.0, 0.8333, 0.1632], ["Si", 0.0, 0.3333, 0.1632], ["C", 1.0, 0.5, 0.1767], ["C", 0.1667, 0.8333, 0.1767], ["C", 0.0, 0.0, 0.1767], ["C", 0.1667, 0.3333, 0.1767], ["C", 0.3333, 0.6667, 0.1767], ["C", 0.3333, 0.1667, 0.1767], ["C", 0.5, 0.5, 0.1767], ["C", 0.6667, 0.8333, 0.1767], ["C", 0.5, 1.0, 0.1767], ["C", 0.6667, 0.3333, 0.1767], ["C", 0.8333, 0.6667, 0.1767], ["C", 0.8333, 0.1667, 0.1767], ["Si", 1.0, 0.5, 0.2176], ["Si", 0.1667, 0.8333, 0.2176], ["Si", 0.0, 0.0, 0.2176], ["Si", 0.1667, 0.3333, 0.2176], ["Si", 0.3333, 0.6667, 0.2176], ["Si", 0.3333, 0.1667, 0.2176], ["Si", 0.5, 0.5, 0.2176], ["Si", 0.6667, 0.8333, 0.2176], ["Si", 0.5, 1.0, 0.2176], ["Si", 0.6667, 0.3333, 0.2176], ["Si", 0.8333, 0.6667, 0.2176], ["Si", 0.8333, 0.1667, 0.2176], ["C", 0.1667, 0.6667, 0.2312], ["C", 0.3333, 0.0, 0.2312], ["C", 0.1667, 0.1667, 0.2312], ["C", 0.3333, 0.5, 0.2312], ["C", 0.5, 0.8333, 0.2312], ["C", 0.5, 0.3333, 0.2312], ["C", 0.6667, 0.6667, 0.2312], ["C", 0.8333, 0.0, 0.2312], ["C", 0.6667, 0.1667, 0.2312], ["C", 0.8333, 0.5, 0.2312], ["C", 0.0, 0.8333, 0.2312], ["C", 0.0, 0.3333, 0.2312], ["H", 0.1667, 0.6667, 0.2543], ["H", 0.3333, 0.0, 0.2543], ["H", 0.1667, 0.1667, 0.2543], ["H", 0.3333, 0.5, 0.2543], ["H", 0.5, 0.8333, 0.2543], ["H", 0.5, 0.3333, 0.2543], ["H", 0.6667, 0.6667, 0.2543], ["H", 0.8333, 0.0, 0.2543], ["H", 0.6667, 0.1667, 0.2543], ["H", 0.8333, 0.5, 0.2543], ["H", 0.0, 0.8333, 0.2543], ["H", 0.0, 0.3333, 0.2543], ["O", 0.0157, 0.6572, 0.718], ["Hf", 0.9335, 0.8473, 0.7826], ["O", 0.6626, 0.6635, 0.9208], ["O", 0.6728, 0.3426, 0.9657], ["O", 0.7032, 0.1212, 0.8997], ["O", 0.4273, 0.5127, 0.6769], ["Hf", 0.0279, 0.3149, 0.7815], ["O", 0.3732, 0.9909, 0.9022], ["O", 0.8175, 0.6656, 0.9665], ["O", 0.4337, 0.1474, 0.8008], ["B", 0.1713, 0.2913, 0.8382], ["O", 0.0086, 0.5004, 0.6257], ["O", 0.5137, 0.5075, 0.6279], ["Hf", 0.0298, 0.6031, 0.7646], ["O", 0.5875, 0.3409, 0.9054], ["O", 0.1713, 0.3579, 0.9644], ["O", 0.1717, 0.7202, 0.8539], ["O", 0.1589, 0.2865, 0.811], ["O", 0.6453, 0.8386, 0.6282], ["Hf", 0.2045, 0.1309, 0.7383], ["Hf", 0.4957, 0.1627, 0.6515], ["O", 0.3679, 0.973, 0.8365], ["Hf", 0.5153, 0.6882, 0.9411], ["Hf", 0.0129, 0.1786, 0.6501], ["B", 0.4513, 0.1731, 0.7219], ["O", 0.4501, 0.3313, 0.6663], ["O", 0.0107, 0.4205, 0.7442], ["Hf", 0.011, 0.6354, 0.8902], ["O", 0.5342, 0.8355, 0.9122], ["O", 0.1777, 0.8494, 0.9633], ["O", 0.9424, 0.223, 0.6894], ["O", 0.8796, 0.445, 0.8726], ["O", 0.8354, 0.6638, 0.6271], ["Hf", 0.6798, 0.0329, 0.9388], ["O", 0.6332, 0.0636, 0.6693], ["O", 0.8792, 0.6536, 0.7706], ["O", 0.8359, 0.168, 0.7918], ["O", 0.1124, 0.7885, 0.8077], ["B", 0.5421, 0.4904, 0.6559], ["O", 0.7984, 0.8958, 0.7646], ["O", 0.8387, 0.9765, 0.9168], ["O", 0.1651, 0.3303, 0.6274], ["O", 0.3401, 0.1586, 0.9633], ["Hf", 0.3226, 0.9398, 0.7894], ["B", 0.0888, 0.749, 0.8357], ["O", 0.1129, 0.2494, 0.747], ["Hf", 0.1464, 0.6611, 0.6497], ["O", 0.3384, 0.1457, 0.6266], ["Hf", 0.3668, 0.8455, 0.8764], ["Hf", 0.1242, 0.3965, 0.7114], ["O", 0.054, 0.4959, 0.797], ["O", 0.535, 0.1864, 0.6986], ["O", 0.2127, 0.2767, 0.6875], ["O", 0.9889, 0.9645, 0.9632], ["Hf", 0.6909, 0.9996, 0.7707], ["O", 0.5087, 0.5104, 0.9643], ["Hf", 0.8855, 0.8095, 0.9324], ["B", 0.4612, 0.1175, 0.8284], ["O", 0.3327, 0.6522, 0.9639], ["Hf", 0.0286, 0.1701, 0.8972], ["O", 0.0574, 0.84, 0.9096], ["B", 0.8109, 0.6155, 0.6543], ["B", 0.872, 0.7872, 0.8476], ["O", 0.3334, 0.6883, 0.6288], ["Hf", 0.2446, 0.009, 0.9318], ["Hf", 0.1341, 0.4919, 0.9407], ["O", 0.9995, 0.014, 0.6286], ["O", 0.1891, 0.299, 0.8649], ["O", 0.7866, 0.7772, 0.8696], ["O", 0.9658, 0.7297, 0.8513], ["O", 0.705, 0.1009, 0.7352], ["O", 0.3334, 0.547, 0.7202], ["O", 0.4114, 0.2717, 0.7293], ["O", 0.1281, 0.5324, 0.683], ["O", 0.8574, 0.5875, 0.9191], ["Hf", 0.7482, 0.2061, 0.6999], ["O", 0.4901, 0.914, 0.7842], ["O", 0.0294, 0.3391, 0.9126], ["Hf", 0.6886, 0.2796, 0.8798], ["O", 0.1418, 0.9991, 0.7721], ["O", 0.1678, 0.1241, 0.9129], ["O", 0.8312, 0.1622, 0.9652], ["O", 0.6804, 0.5587, 0.6679], ["O", 0.1983, 0.6511, 0.9067], ["Hf", 0.5132, 0.8583, 0.6553], ["O", 0.8255, 0.4219, 0.7015], ["O", 0.9966, 0.5023, 0.9655], ["O", 0.2182, 0.7783, 0.7555], ["O", 0.8582, 0.1749, 0.6273], ["O", 0.877, 0.8512, 0.8223], ["O", 0.1318, 0.9759, 0.709], ["O", 0.1557, 0.8228, 0.6264], ["O", 0.8946, 0.0837, 0.863], ["O", 0.4807, 0.9942, 0.6257], ["O", 0.5724, 0.2122, 0.8449], ["B", 0.351, 0.3595, 0.6787], ["O", 0.5374, 0.8661, 0.8562], ["Hf", 0.7178, 0.9203, 0.8774], ["Hf", 0.6632, 0.4759, 0.9378], ["Hf", 0.2173, 0.8523, 0.7141], ["O", 0.6614, 0.8429, 0.9653], ["O", 0.5103, 0.7515, 0.6913], ["O", 0.9307, 0.6318, 0.6706], ["O", 0.5176, 0.0041, 0.9641], ["B", 0.4259, 0.6115, 0.6982], ["B", 0.9195, 0.5629, 0.6977], ["O", 0.6498, 0.3108, 0.6284], ["O", 0.375, 0.0395, 0.7369], ["O", 0.3082, 0.8433, 0.6773]]}, "definitions": "The barrier for holes is the channel's valence edge less the insulator's, and that for electrons is the insulator's conduction edge less the channel's. By our own rule, the glass's valence edge passes over one filled level for every 20 anions, which in oxides usually puts it 0.2 to 0.7 eV under the highest, and with nitrogen can put it further. Its conduction edge passes over up to as many empty levels that are spread over fewer than ten atoms.", "run_times": ["r²SCAN and HSE06 on the channel's crystal (8 atoms): 8 s on 16 vCPUs (Intel Xeon).", "melt, quench and vibrations of the glass with PET-MAD, 6 runs (114 atoms): 2,538 to 2,713 s each on 4 vCPUs (AMD EPYC).", "r²SCAN relaxation of the glass in the DFT code, 6 runs (114 atoms): 170 to 969 s each on 16 vCPUs (AMD EPYC, Intel Xeon).", "levels of the glass in the DFT code, once with HSE06 and twice with dielectric-dependent PBE0, 6 runs (114 atoms): 505 to 909 s each on 16 vCPUs (AMD EPYC, Intel Xeon).", "melt and quench of the insulator on the channel with PET-MAD, 10 runs (277 atoms): 1,124 to 2,209 s each on 16 vCPUs (AMD EPYC, Intel Xeon).", "r²SCAN relaxation of the stack in the DFT code, 10 runs (373 atoms): 252 to 742 s each on 16 vCPUs (Intel Xeon)."]}